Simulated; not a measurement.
{"guest": "C", "face": "Ti₅Si₃(0001)", "about": "C in place of Si, from the face inwards. That bears on whether it gathers at the face of a growing film of Ti5Si3, or is buried in it. The face was cut from the crystal with a = 7.44, c = 5.10 Å, with Si and Ti outermost. In r²SCAN+rVV10 a thinner clean slab has a lower magnetic state, which isn't used.", "method": "Plane-wave PAW DFT in VASP 6.6.1, with its usual datasets at 450 eV. rev-vdW-DF2 made the structures, from the proposals of the learned potential PET-MAD. RPBE, BEEF-vdW and r²SCAN+rVV10 are single points on those, with all lengths scaled to each one's own lattice. The face is an ideal one, in a small cell with no other defect, and energies are electronic unless they say otherwise. The slab is Ti28Si18, 12.8 Å thick with its lowest 16 atoms held, in a cell of 0.48 nm² by 26.3 Å. Its k-mesh is 3×3 for structures and 5×5 for energies, which are extrapolated from a Gaussian smearing of 0.2 eV, and have a dipole correction. The slab's runs have no spin, and each state was tested for a magnet from one start in rev-vdW-DF2. Against rev-vdW-DF2's, lengths are +1.1% in RPBE, +0.2% in BEEF-vdW, +0.0% in r²SCAN+rVV10. The guest is counted from CH4 less 2 H2, in the gas, and the atom that it replaces from solid Si, which needn't be in equilibrium with this compound.", "search": "One Si atom was replaced in each of 3 of its planes. At each site, PET-MAD relaxed 32 starts up to 1.5 Å off the site, and DFT the lowest one or two that stayed within 2.4 Å of it and left the other atoms on theirs. Any structure in which whole planes of the film had slid was set aside, even if lower, since these values are for the unfaulted film. The guest may be lower between the atoms, on top of the face, or where a neighbour has filled the site, none of which is sought here, and nor is any barrier.", "known_errors": ["Our check against measurements, mostly quoted ones, had only lone atoms in pure metals, with no halogen and only two on a lattice site. It added the interstitials' zero-point energies. For the deepest H's energy against the enthalpy of solution in the bulk, in 14 cases (H), rev-vdW-DF2 was off by a mean 0.11 eV (24% of their mean size), and by 21% in the changes between them, which met our mark. The first figure is 42% in RPBE, 52% in BEEF-vdW and 23% in r²SCAN+rVV10. For the face's state against the deepest, beside the enthalpy of segregation, in 15 cases (C, S, Si and H), rev-vdW-DF2 was off by a mean 0.29 eV (23% of their mean size), and by 56% in the changes between them, which missed our mark. The first figure is 25% in RPBE, 25% in BEEF-vdW and 30% in r²SCAN+rVV10. Those on a lattice site were off by 0.70 eV (50%) and 0.75 eV (79%), against measurements that we had marked beforehand as weak.", "In random samples, the differences between a case's states and tops moved by a mean 0.01 eV (1% of their mean size) and at most 0.10 eV, in 174 cases, with two more k-points each way in rev-vdW-DF2. Lone atoms' formation energies then moved by a mean 0.01 eV (1% of their mean size) and at most 0.14 eV, in 171 cases. The Bader charges' grid wasn't tested.", "Our DFT code, a second code with its own datasets, differed on the energies between states and tops by a mean 0.02 eV (1% of their mean size) and at most 0.14 eV, in 122 cases, and in r²SCAN+rVV10 by a mean 0.02 eV (1% of their mean size) and at most 0.15 eV, in 122 cases. It didn't repeat the formation energies.", "On lattice sites, a larger slab moved those differences in rev-vdW-DF2 by a mean 0.11 eV (13% of their mean size) and at most 0.53 eV, in 18 cases, and the formation energies by a mean 0.09 eV (5% of their mean size) and at most 0.59 eV, in 20 cases.", "Between the atoms, a larger slab moved those differences in rev-vdW-DF2 by a mean 0.08 eV (4% of their mean size) and at most 0.37 eV, in 9 cases, and the formation energies by a mean 0.05 eV (4% of their mean size) and at most 0.20 eV, in 9 cases.", "With three times the starts, on the same potential, 1 of 119 states and 1 of 15 tops were new or over 0.05 eV lower."], "sites": [{"site_under_the_outermost_atoms_Å": 0.0, "the_guest_lies": "in the site", "formation_energy_eV": {"rev-vdW-DF2": 1.6, "RPBE": 2.08, "BEEF-vdW": 1.74, "r²SCAN+rVV10": 1.85, "range": "0.48 eV, 26% of their mean size", "signs": "agree"}, "energy_over_that_at_5.1_Å_eV": {"rev-vdW-DF2": -1.24, "RPBE": -1.35, "BEEF-vdW": -1.35, "r²SCAN+rVV10": -1.34, "range": "0.11 eV, 8% of their mean size", "signs": "agree"}, "in_rev-vdW-DF2": {"move_off_the_site_Å": 0.69, "height_over_the_clean_face's_outermost_atoms_Å": -0.48, "nearest_neighbours_Å": {"Ti": [2.09, 2.09, 2.19, 2.26, 2.26]}, "bader_charge_e": -1.75, "largest_move_of_a_film_atom_Å": 0.52, "it_and_its_neighbours_Å": "C 0.00 0.00 -0.48; Ti 0.59 1.98 -0.14; Ti -2.01 0.48 -0.15; Ti -0.29 0.50 -2.59; Ti -0.88 -2.00 -1.05; Ti 2.17 -0.24 -1.05"}}, {"site_under_the_outermost_atoms_Å": 2.6, "the_guest_lies": "in the site", "formation_energy_eV": {"rev-vdW-DF2": 2.76, "RPBE": 3.32, "BEEF-vdW": 3.01, "r²SCAN+rVV10": 3.12, "range": "0.56 eV, 18% of their mean size", "signs": "agree"}, "energy_over_that_at_5.1_Å_eV": {"rev-vdW-DF2": -0.08, "RPBE": -0.11, "BEEF-vdW": -0.09, "r²SCAN+rVV10": -0.07, "range": "0.04 eV, of values near zero", "signs": "agree"}, "in_rev-vdW-DF2": {"move_off_the_site_Å": 0.39, "height_over_the_clean_face's_outermost_atoms_Å": -2.76, "nearest_neighbours_Å": {"Ti": [2.22, 2.23, 2.28, 2.33, 2.51, 2.51]}, "bader_charge_e": -1.84, "largest_move_of_a_film_atom_Å": 0.4, "it_and_its_neighbours_Å": "C 0.00 0.00 -2.76; Ti -1.60 1.54 -2.65; Ti -1.60 -1.54 -2.65; Ti -0.51 0.00 -0.54; Ti -0.67 0.00 -4.99; Ti 1.09 1.99 -3.83; Ti 1.09 -1.99 -3.83"}}, {"site_under_the_outermost_atoms_Å": 5.1, "the_guest_lies": "in the site", "formation_energy_eV": {"rev-vdW-DF2": 2.83, "RPBE": 3.43, "BEEF-vdW": 3.09, "r²SCAN+rVV10": 3.19, "range": "0.60 eV, 19% of their mean size", "signs": "agree"}, "in_rev-vdW-DF2": {"move_off_the_site_Å": 0.25, "height_over_the_clean_face's_outermost_atoms_Å": -5.2, "nearest_neighbours_Å": {"Ti": [2.26, 2.26, 2.52, 2.52, 2.54, 2.54, 2.57, 2.57]}, "bader_charge_e": -1.82, "largest_move_of_a_film_atom_Å": 0.22, "it_and_its_neighbours_Å": "C 0.00 0.00 -5.20; Ti -2.15 0.69 -5.19; Ti 0.48 2.21 -5.19; Ti -0.38 0.67 -7.59; Ti -0.40 0.69 -2.80; Ti 2.22 0.12 -3.96; Ti -1.22 -1.86 -3.96; Ti 2.26 0.13 -6.41; Ti -1.25 -1.89 -6.41"}}], "run_times": ["rev-vdW-DF2 single points on a crystal at several volumes in VASP, 2 runs (2 to 16 atoms): 395 to 1,258 s each on 16 vCPUs (AMD EPYC, Intel Xeon).", "RPBE single points on a crystal at several volumes in VASP, 2 runs (2 to 16 atoms): 23 to 595 s each on 16 vCPUs (AMD EPYC).", "BEEF-vdW single points on a crystal at several volumes in VASP, 2 runs (2 to 16 atoms): 395 to 1,285 s each on 16 vCPUs (AMD EPYC, Intel Xeon).", "r²SCAN+rVV10 single points on a crystal at several volumes in VASP, 2 runs (2 to 16 atoms): 367 to 1,272 s each on 16 vCPUs (AMD EPYC, Intel Xeon).", "a search with the learned potential PET-MAD, 4 runs (46 atoms): 29 to 46 s each on 16 vCPUs (AMD EPYC, Intel Xeon).", "rev-vdW-DF2 relaxation of a slab in VASP, with the learned potential PET-MAD choosing the steps, 6 runs (46 atoms): 656 to 1,373 s each on 16 vCPUs (AMD EPYC, Intel Xeon).", "rev-vdW-DF2 single point on a slab in VASP, with Bader's charges by critic2, 5 runs (46 atoms): 610 to 1,195 s each on 16 vCPUs (AMD EPYC, Intel Xeon).", "RPBE, BEEF-vdW and r²SCAN+rVV10 single points on a slab in VASP, 4 runs (46 atoms): 3,303 to 4,148 s each on 16 vCPUs (AMD EPYC, Intel Xeon).", "rev-vdW-DF2 test for spin in VASP, 4 runs (46 atoms): 2,324 to 6,370 s each on 16 vCPUs (AMD EPYC, Intel Xeon).", "rev-vdW-DF2 relaxation of a molecule, and its single points in four functionals, in VASP, 2 runs (2 to 5 atoms): 132 to 153 s each on 16 vCPUs (AMD EPYC)."]}